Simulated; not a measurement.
{"formula": "NiMn2Ti3(PO4)6", "space_group": "R3", "property": "surface energy and band edges", "of": {"face": "(1 0 -1 4)", "terminations": ["half a plane of O, with O at 0.18 Å beneath it as cut", "half a plane of O, with Ti2O2 at 0.34 Å beneath it as cut"]}, "method": {"name": "r²SCAN+U (U = 2.4 eV on Ni, 1.7 eV on Mn and 1.4 eV on Ti) on a slab", "program": "dft"}, "notes": ["The cut leaves half of one plane on each side, and a face that ends in a whole plane can have very different values.", "The cut breaks 5.8 Ti–O (2.01 to 2.07 Å), 3.9 Mn–O (2.16 to 2.27 Å) and 1.9 Ni–O (2.10 Å) bonds per nm², for the two new faces together.", "The slab's two sides differ, so its energy and stress are their means, and any pair of numbers is in the order of the terminations.", "With a U, the d or f electrons at a face may have several states, and no other was sought.", "The slab is bare and stoichiometric. A learned potential (PET-OMat) chose its cut.", "The remaining notes are on the crystal's structure and ground state.", "In our tests on oxides, the gap in r²SCAN with a U missed measured ones by 0.5 eV on average, and was about as often too wide as too narrow.", "r²SCAN+U can choose the wrong magnetic order, or give one to a crystal that really has none."], "caution": "Some of these results are doubtful; see the notes after them.", "structure": {"cell": {"a": 8.566, "c": 20.934}, "sites": [["Ni", "3a", 0, 0, 0.0019], ["Mn", "3a", 0, 0, 0.1403], ["Mn", "3a", 0, 0, 0.6426], ["Ti", "3a", 0, 0, 0.2872], ["Ti", "3a", 0, 0, 0.4977], ["Ti", "3a", 0, 0, 0.7906], ["P", "9b", 0.0003, 0.2932, 0.8961], ["P", "9b", 0.0028, 0.7085, 0.3935], ["O", "9b", -0.0006, 0.1879, 0.8355], ["O", "9b", 0.0035, 0.8117, 0.3331], ["O", "9b", 0.0224, 0.8256, 0.4518], ["O", "9b", 0.0048, 0.1771, 0.5616], ["O", "9b", 0.0292, 0.8339, 0.069], ["O", "9b", 0.1362, 0.4587, 0.6231], ["O", "9b", 0.1736, 0.4804, 0.8888], ["O", "9b", 0.1709, 0.6868, 0.3884]], "relaxed_in": "r²SCAN+U (U = 2.4 eV on Ni, 1.7 eV on Mn and 1.4 eV on Ti)", "starting_structure": "a calculated one from the Materials Project", "slab": {"atoms": 180, "thickness_A": 21.4, "surface_cell": {"a": 8.57, "b": 12.11, "gamma": 90.0}}}, "values": {"mean_surface_energy_J_per_m2": null, "ionisation_energy_eV": null, "electron_affinity_eV": null}, "ground_state": {"method": "r²SCAN+U", "program": "dft", "energy_above_hull_meV_per_atom": 12, "magnetic_order": "ferromagnetic", "kind_of_order_is_decided_in_this_method": false}, "notes_on_the_results": {"notes": ["As cut, the slab has an electric field inside, from a polar cut or from charge that passes between its sides, and it wasn't relaxed. Another termination of this face needn't have one. Such a field tilts a slab's levels, and makes its energy depend on its thickness. So its figures are unreliable, and none is given as a value.", "The remaining notes are on the crystal's structure and ground state.", "The magnetic order is undecided, since the lowest states are too close to rank with confidence."], "on_the_method": {"known_error": "None applies, since it gives no value."}}, "run_times": {"this_property": ["The learned potential PET-OMat, first guess at the structure, which DFT may not use (36 atoms): 15 s on 4 vCPUs (AMD EPYC).", "The learned potential PET-OMat, screening and relaxations of candidate slabs, 11 runs: from 7 s (at most 96 atoms) to 24 min (at most 200 atoms, 12 faces) on 16 vCPUs (AMD EPYC), summing to 56 min.", "r²SCAN+U single point, 23 runs (spin-polarised): from 25 s (36 atoms, 36 k-points) to 32 min (216 atoms, 6 k-points, cell with vacuum) on 16 vCPUs, summing to 2.6 h.", "r²SCAN+U single point, 7 runs (spin-polarised, cell with vacuum): from 24 min to 64 min (both of those: 180 atoms, 28 k-points) on 32 vCPUs (Intel Xeon), summing to 5.4 h.", "r²SCAN+U relaxation in a fixed cell, 2 runs (spin-polarised, cell with vacuum): 2.5 min (108 atoms, 4 k-points, 7 steps) and 24 min (180 atoms, 6 k-points, 9 steps) on 16 vCPUs (AMD EPYC).", "r²SCAN+U relaxation in a fixed cell (180 atoms, 15 k-points, spin-polarised, cell with vacuum, 3 steps): 19 min on 32 vCPUs (Intel Xeon).", "r²SCAN+U single point with band energies (180 atoms, 28 k-points, bands at 17 k-points, spin-polarised, cell with vacuum): 48 min on 32 vCPUs (Intel Xeon).", "r²SCAN+U single point with band energies (36 atoms, 16 k-points, bands at 1 k-point, spin-polarised): 28 s on 4 vCPUs (AMD EPYC).", "HSE06 single point with band energies (36 atoms, 16 k-points, bands at 2 k-points, spin-polarised): 1.9 min on 16 vCPUs (AMD EPYC).", "HSE06 single point (108 atoms, 6 k-points, spin-polarised, cell with vacuum): 49 min on 16 vCPUs (Intel Xeon).", "Together these used 285 vCPU-hours.", "These runs were for 7 cuts of its faces together."]}}